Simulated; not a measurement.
{"material": "amorphous Al₀.₉Ti₀.₁O₁.₅₅ on monolayer WS₂", "family": "amorphous insulators on monolayer channels", "design": {"channel": "WS2", "host": "Al", "guest": "Ti", "share": 0.1, "nitrogen": 0}, "what": "one periodic stack of amorphous Al₀.₉Ti₀.₁O₁.₅₅ and monolayer WS₂, with two interfaces", "formula": "Al46Ti5W12H8O83S24", "method": "A stack is periodic, with one perfect trigonal prismatic sheet of 12 formula units between the two faces of a film of the insulator. The film was melted and quenched alone by the learned potential PET-MAD, with every mass set to 25 u, and four hydrogens on each face, which extra anions balance (two H₂O in an oxide). Restraints kept it within 21 Å, the anions apart, and each hydrogen on an anion near its face. That potential, with D3's dispersion, laid the sheet on the film and set the stack's height. Then r²SCAN+rVV10 relaxed its atoms for up to about eight steps at Γ, and r²SCAN at one other k-point lined up the sheet and the film's middle by the potentials at their atoms. The insulator's edges are medians over 6 cells of the glass alone, which PET-MAD quenched and r²SCAN relaxed. They are from PBE0 with 1/ε∞ of exact exchange, in one snapshot of PET-MAD's zero-point and 300 K vibrations. The sheet is cut from the 2H crystal, as r²SCAN+rVV10 relaxes that. Its edges are the free sheet's in HSE06, each moved as spin–orbit coupling moves r²SCAN's. The code is our DFT code, but for the crystal, the spin–orbit shifts and the glass's ε∞, which are VASP's.", "check_against_measurements": {"summary": "This method failed its check, against 20 barriers for holes by photoemission on MoS₂ and WS₂ of one or more layers. A change of insulator was 1.31 eV off (root mean square), where 0.5 was allowed and predicting no change gives 1.28. The values were 1.0 eV off, and the worst, one each of TiO₂ and ZnO, 2.5 eV. Three changes of channel on silica were 0.95 eV off, against 0.57. Six conduction edges by internal photoemission were from 0.4 eV too low to 1.4 eV too high. These figures are from before hydrogen was tethered to the anions in the melt. The channel's gap, which the barrier for electrons subtracts, is unchecked, as are the density, the permittivity and the bonds.", "properties": {}}, "caveats": ["The barriers rest on the dipoles of the film's faces, which the potential and the assumed amount of hydrogen set, and the standard errors leave that out. The potential feels no long-range field, and nothing keeps a film unpolarised. So a stack's barriers are for the film's middle, between faces whose own can differ by 2 eV. An insulator that is grown on a sheet may meet it quite differently, and its screening of the sheet's gap isn't included.", "A stack has a gap if r²SCAN gives it over 0.3 eV at its one k-point. The others are averaged in, and the mean is unsound if they are the majority.", "By our own rule, a cell is partly crystallised if its cations' strongest Bragg peak is over half a perfect crystal's. Glassy ones have 0.15 to 0.4 of it, and some lie between.", "The hybrid's gaps of these glasses can miss those of real films by about 2 eV either way. Silica's is 9.9 eV against a measured 8.9 (Afanas'ev and Stesmans, 2000).", "The quick quench leaves defects in some films, such as molecules of water, or silicon with under four anions."], "against_photoemission": "This very pair wasn't compared. In the check's Al₂O₃ on monolayer WS₂, the barrier for holes is 0.32 eV above one group's measured value. This design may miss by another amount.", "this_stack": {"electron_barrier_ev": 2.795, "hole_barrier_ev": 2.089, "r2scan_gap_at_one_k_point_ev": 2.179}, "mean_of_all_stacks": {"electron_barrier_ev": 1.7, "hole_barrier_ev": 3.183, "percent_with_a_gap": 100.0}, "partly_crystallised": false, "strongest_bragg_peak_of_the_cations": 0.392, "closest_pair_across_without_hydrogen": {"atoms": "S–O", "angstrom": 2.88}, "hydrogens_on_no_anion": 0, "oxygens_with_two_or_more_hydrogens": 1, "quench_ps": 14.1, "structure_from_learned_potential": {"lattice_angstrom": [[10.97, 0.0, 0.0], [-5.485, 9.5, 0.0], [0.0, 0.0, 25.1]], "sites_fractional": [["W", 0.194, 0.6708, 0.0728], ["S", 0.8578, 0.3359, 0.0105], ["S", 0.8599, 0.3378, 0.1349], ["W", 0.3589, 0.0033, 0.0731], ["S", 0.0269, 0.6699, 0.0111], ["S", 0.0253, 0.6706, 0.1344], ["W", 0.1927, 0.1701, 0.072], ["S", 0.858, 0.837, 0.0106], ["S", 0.858, 0.8357, 0.134], ["W", 0.3596, 0.5041, 0.0723], ["S", 0.0253, 0.1701, 0.0101], ["S", 0.0266, 0.1721, 0.1336], ["W", 0.5265, 0.8376, 0.073], ["S", 0.1936, 0.5045, 0.0103], ["S", 0.1931, 0.5038, 0.1345], ["W", 0.5255, 0.3364, 0.0728], ["S", 0.1928, 0.0032, 0.0103], ["S", 0.1909, 0.0036, 0.1347], ["W", 0.6915, 0.6692, 0.0723], ["S", 0.3597, 0.3373, 0.0102], ["S", 0.3581, 0.3369, 0.1345], ["W", 0.8587, 0.004, 0.0727], ["S", 0.5265, 0.6716, 0.0106], ["S", 0.5261, 0.6704, 0.1348], ["W", 0.6925, 0.17, 0.0733], ["S", 0.3607, 0.8379, 0.0107], ["S", 0.3594, 0.837, 0.1353], ["W", 0.8585, 0.5028, 0.0726], ["S", 0.526, 0.1693, 0.011], ["S", 0.5258, 0.1707, 0.1355], ["W", 0.026, 0.8373, 0.0725], ["S", 0.6919, 0.5027, 0.0104], ["S", 0.6927, 0.5041, 0.1347], ["W", 0.026, 0.3381, 0.0721], ["S", 0.6931, 0.0047, 0.0114], ["S", 0.6931, 0.0034, 0.1355], ["O", 0.6962, 0.515, 0.3187], ["O", 0.9528, 0.3983, 0.533], ["Ti", 0.8773, 0.2135, 0.5159], ["O", 0.9766, 0.9916, 0.2323], ["Al", 0.051, 0.7852, 0.4646], ["Al", 0.6041, 0.9002, 0.2943], ["Al", 0.4301, 0.606, 0.8384], ["O", 0.7672, 0.7034, 0.8178], ["O", 0.6996, 0.4037, 0.7924], ["Al", 0.3241, 0.8079, 0.427], ["Al", 0.4692, 0.7267, 0.5084], ["Al", 0.1694, 0.9555, 0.668], ["O", 0.6025, 0.9362, 0.9072], ["O", 0.3068, 0.127, 0.6382], ["Al", 0.5634, 0.8379, 0.6736], ["O", 0.3213, 0.5506, 0.4875], ["Al", 0.4539, 0.9631, 0.759], ["Al", 0.248, 0.0492, 0.803], ["O", 0.8331, 0.7538, 0.3634], ["O", 0.567, 0.7754, 0.8124], ["Al", 0.2958, 0.004, 0.5189], ["Ti", 0.0364, 0.2318, 0.3841], ["O", 0.9477, 0.0405, 0.3426], ["Al", 0.9204, 0.9275, 0.3988], ["O", 0.9453, 0.0855, 0.5185], ["O", 0.2014, 0.6496, 0.6459], ["Al", 0.6733, 0.6692, 0.3279], ["O", 0.5071, 0.5998, 0.3525], ["Al", 0.6533, 0.9736, 0.4246], ["Al", 0.8229, 0.9008, 0.5016], ["O", 0.8365, 0.4828, 0.4174], ["Al", 0.1874, 0.4763, 0.4408], ["O", 0.1883, 0.1698, 0.8296], ["O", 0.9075, 0.2573, 0.3474], ["O", 0.2413, 0.8676, 0.4699], ["O", 0.4188, 0.823, 0.7189], ["O", 0.2324, 0.0605, 0.7299], ["O", 0.9842, 0.647, 0.8014], ["Al", 0.3122, 0.2571, 0.5949], ["Al", 0.7338, 0.1682, 0.3223], ["O", 0.2258, 0.3923, 0.3827], ["O", 0.354, 0.3315, 0.7357], ["Al", 0.5768, 0.2154, 0.793], ["O", 0.9472, 0.8624, 0.46], ["O", 0.4701, 0.077, 0.5449], ["O", 0.6995, 0.9146, 0.7211], ["O", 0.6599, 0.5916, 0.6339], ["O", 0.2265, 0.2813, 0.5358], ["O", 0.3839, 0.8001, 0.5441], ["O", 0.9172, 0.7146, 0.9062], ["Al", 0.4515, 0.2687, 0.4412], ["O", 0.5043, 0.1317, 0.7297], ["O", 0.7508, 0.0616, 0.2693], ["Al", 0.117, 0.4213, 0.7738], ["O", 0.5249, 0.6184, 0.5444], ["Ti", 0.0007, 0.0657, 0.7972], ["O", 0.4669, 0.3362, 0.5544], ["O", 0.9984, 0.5873, 0.3171], ["O", 0.9117, 0.9183, 0.7431], ["O", 0.9948, 0.8971, 0.6404], ["O", 0.5934, 0.0604, 0.8077], ["O", 0.1965, 0.8661, 0.605], ["Ti", 0.8751, 0.6006, 0.3627], ["O", 0.1136, 0.7913, 0.7072], ["O", 0.6291, 0.2352, 0.2766], ["Ti", 0.8857, 0.9688, 0.673], ["O", 0.0645, 0.2245, 0.7584], ["Al", 0.567, 0.9768, 0.5615], ["O", 0.0463, 0.7435, 0.3967], ["O", 0.619, 0.6081, 0.738], ["Al", 0.9372, 0.7564, 0.8341], ["O", 0.5632, 0.3668, 0.6784], ["O", 0.3916, 0.6552, 0.899], ["O", 0.7696, 0.9134, 0.4325], ["O", 0.4968, 0.9162, 0.6269], ["O", 0.2708, 0.4582, 0.813], ["O", 0.7484, 0.1518, 0.4522], ["O", 0.7273, 0.1454, 0.5586], ["Al", 0.5014, 0.5053, 0.6794], ["O", 0.4347, 0.8334, 0.2723], ["Al", 0.407, 0.4436, 0.3838], ["Al", 0.0057, 0.8153, 0.577], ["O", 0.9335, 0.6281, 0.6129], ["O", 0.9944, 0.6797, 0.5203], ["Al", 0.1404, 0.6862, 0.3571], ["O", 0.0244, 0.321, 0.4471], ["Al", 0.7117, 0.7937, 0.766], ["Al", 0.1554, 0.7534, 0.7712], ["Al", 0.039, 0.6391, 0.6674], ["Al", 0.6417, 0.5314, 0.7957], ["O", 0.1266, 0.9814, 0.5367], ["Al", 0.1265, 0.1211, 0.496], ["Al", 0.7403, 0.3019, 0.4299], ["O", 0.0704, 0.1096, 0.4262], ["O", 0.1948, 0.6215, 0.7624], ["O", 0.3064, 0.1331, 0.4711], ["Al", 0.4048, 0.2091, 0.7011], ["Al", 0.8798, 0.475, 0.7696], ["O", 0.6465, 0.8833, 0.524], ["Al", 0.9051, 0.519, 0.5551], ["O", 0.7131, 0.8655, 0.6285], ["Al", 0.6748, 0.7165, 0.588], ["O", 0.8743, 0.5068, 0.6991], ["Al", 0.8665, 0.9893, 0.2803], ["O", 0.3044, 0.8485, 0.3571], ["O", 0.4958, 0.4811, 0.8363], ["O", 0.4543, 0.6457, 0.6732], ["O", 0.8346, 0.0106, 0.8301], ["O", 0.7033, 0.8142, 0.2869], ["Al", 0.5958, 0.3312, 0.3282], ["Al", 0.1813, 0.2889, 0.695], ["O", 0.1777, 0.4428, 0.7061], ["Al", 0.3136, 0.8007, 0.6072], ["Al", 0.3986, 0.445, 0.5178], ["Al", 0.7311, 0.48, 0.6467], ["Al", 0.5823, 0.2681, 0.5451], ["O", 0.4504, 0.3046, 0.3682], ["Al", 0.6543, 0.9546, 0.8416], ["O", 0.9471, 0.3761, 0.7909], ["O", 0.4218, 0.2039, 0.8173], ["O", 0.6602, 0.2458, 0.3682], ["O", 0.324, 0.3752, 0.6427], ["O", 0.6062, 0.2907, 0.4728], ["O", 0.2033, 0.6267, 0.4101], ["O", 0.4855, 0.8341, 0.4449], ["O", 0.4459, 0.4243, 0.4512], ["Al", 0.3366, 0.3299, 0.8083], ["Al", 0.2947, 0.629, 0.7022], ["O", 0.296, 0.9096, 0.7975], ["O", 0.068, 0.9233, 0.8235], ["O", 0.8329, 0.7895, 0.5518], ["O", 0.6239, 0.9907, 0.3557], ["O", 0.7306, 0.401, 0.5808], ["O", 0.0243, 0.1451, 0.6616], ["H", 0.0402, 0.0769, 0.2141], ["H", 0.6226, 0.2321, 0.2383], ["H", 0.3665, 0.8619, 0.3264], ["H", 0.4074, 0.829, 0.2355], ["H", 0.5221, 0.8438, 0.9142], ["H", 0.8768, 0.758, 0.929], ["H", 0.307, 0.5872, 0.9165], ["H", 0.9803, 0.6995, 0.9295]]}, "structure_after_r2scan": {"lattice_angstrom": [[10.97, 0.0, 0.0], [-5.485, 9.5, 0.0], [0.0, 0.0, 25.1]], "sites_fractional": [["W", 0.233, 0.6639, 0.0727], ["S", 0.8984, 0.3299, 0.01], ["S", 0.8995, 0.3306, 0.1353], ["W", 0.3991, 0.9975, 0.0728], ["S", 0.0664, 0.6634, 0.0103], ["S", 0.0658, 0.6638, 0.1351], ["W", 0.2325, 0.1644, 0.0722], ["S", 0.8988, 0.8313, 0.0106], ["S", 0.8981, 0.8291, 0.1345], ["W", 0.3996, 0.4977, 0.0722], ["S", 0.0658, 0.1643, 0.0097], ["S", 0.0669, 0.1657, 0.1346], ["W", 0.5671, 0.8313, 0.0724], ["S", 0.2323, 0.4972, 0.0101], ["S", 0.2329, 0.4971, 0.135], ["W", 0.5658, 0.3303, 0.0725], ["S", 0.233, 0.9974, 0.0099], ["S", 0.2318, 0.9976, 0.1351], ["W", 0.7315, 0.6628, 0.0723], ["S", 0.3996, 0.3307, 0.0097], ["S", 0.3992, 0.3309, 0.1349], ["W", 0.8997, 0.9984, 0.0729], ["S", 0.5661, 0.6646, 0.0095], ["S", 0.566, 0.6638, 0.135], ["W", 0.7328, 0.1633, 0.0729], ["S", 0.3996, 0.8312, 0.0105], ["S", 0.3997, 0.8306, 0.1351], ["W", 0.8986, 0.4967, 0.0726], ["S", 0.566, 0.1631, 0.0102], ["S", 0.5661, 0.1642, 0.1353], ["W", 0.0662, 0.8305, 0.0726], ["S", 0.7319, 0.4961, 0.0099], ["S", 0.7322, 0.497, 0.1352], ["W", 0.0659, 0.3308, 0.0723], ["S", 0.7339, 0.9981, 0.0102], ["S", 0.7333, 0.997, 0.1356], ["O", 0.6848, 0.5172, 0.3184], ["O", 0.9354, 0.401, 0.5291], ["Ti", 0.8652, 0.2147, 0.5156], ["O", 0.9649, 0.9973, 0.231], ["Al", 0.04, 0.789, 0.4638], ["Al", 0.5924, 0.9016, 0.2952], ["Al", 0.4216, 0.6084, 0.8391], ["O", 0.7565, 0.7053, 0.8194], ["O", 0.69, 0.4055, 0.7923], ["Al", 0.3118, 0.8085, 0.4259], ["Al", 0.4573, 0.7293, 0.508], ["Al", 0.1578, 0.9576, 0.668], ["O", 0.5938, 0.9416, 0.9085], ["O", 0.2945, 0.129, 0.638], ["Al", 0.5521, 0.8394, 0.6738], ["O", 0.3092, 0.5535, 0.4871], ["Al", 0.4437, 0.9648, 0.7594], ["Al", 0.2377, 0.0515, 0.8033], ["O", 0.8211, 0.7562, 0.363], ["O", 0.5584, 0.7788, 0.8136], ["Al", 0.2866, 0.0075, 0.5171], ["Ti", 0.0259, 0.2334, 0.3838], ["O", 0.9398, 0.0422, 0.3412], ["Al", 0.9099, 0.9303, 0.3982], ["O", 0.9345, 0.0869, 0.5174], ["O", 0.1905, 0.6507, 0.6456], ["Al", 0.662, 0.6712, 0.3273], ["O", 0.4959, 0.6029, 0.3518], ["Al", 0.6414, 0.976, 0.4252], ["Al", 0.8112, 0.9026, 0.5009], ["O", 0.828, 0.4863, 0.4169], ["Al", 0.1752, 0.4785, 0.4404], ["O", 0.1788, 0.1725, 0.8304], ["O", 0.8965, 0.2582, 0.347], ["O", 0.2303, 0.87, 0.4687], ["O", 0.408, 0.8255, 0.7188], ["O", 0.2202, 0.0626, 0.7301], ["O", 0.9735, 0.6495, 0.7995], ["Al", 0.3002, 0.2601, 0.595], ["Al", 0.7222, 0.1702, 0.3226], ["O", 0.2153, 0.3952, 0.3826], ["O", 0.3439, 0.3342, 0.7361], ["Al", 0.5665, 0.2173, 0.793], ["O", 0.9352, 0.8645, 0.4593], ["O", 0.4608, 0.0811, 0.544], ["O", 0.6885, 0.9151, 0.7214], ["O", 0.6489, 0.5929, 0.6341], ["O", 0.2143, 0.2836, 0.5357], ["O", 0.372, 0.8033, 0.5435], ["O", 0.924, 0.7046, 0.9039], ["Al", 0.4413, 0.2733, 0.4408], ["O", 0.4927, 0.1329, 0.73], ["O", 0.738, 0.0625, 0.2695], ["Al", 0.1076, 0.4247, 0.7743], ["O", 0.5132, 0.6218, 0.5446], ["Ti", 0.9911, 0.0684, 0.7979], ["O", 0.4547, 0.3401, 0.5544], ["O", 0.9852, 0.5909, 0.3157], ["O", 0.9, 0.918, 0.7441], ["O", 0.9826, 0.8984, 0.6405], ["O", 0.5832, 0.0626, 0.808], ["O", 0.1834, 0.8663, 0.6056], ["Ti", 0.8633, 0.6033, 0.3623], ["O", 0.1027, 0.793, 0.7066], ["O", 0.6189, 0.2367, 0.2772], ["Ti", 0.874, 0.9693, 0.6739], ["O", 0.0546, 0.2272, 0.7596], ["Al", 0.5565, 0.9791, 0.5612], ["O", 0.0347, 0.7466, 0.3958], ["O", 0.6101, 0.6101, 0.7387], ["Al", 0.9274, 0.758, 0.8329], ["O", 0.552, 0.368, 0.6787], ["O", 0.3847, 0.6559, 0.9005], ["O", 0.7601, 0.9189, 0.4315], ["O", 0.4856, 0.9172, 0.6264], ["O", 0.2609, 0.461, 0.8139], ["O", 0.735, 0.1536, 0.4528], ["O", 0.7194, 0.1453, 0.5596], ["Al", 0.4908, 0.5065, 0.68], ["O", 0.4227, 0.8343, 0.2734], ["Al", 0.3964, 0.4475, 0.3836], ["Al", 0.9947, 0.8179, 0.5767], ["O", 0.9213, 0.6301, 0.6121], ["O", 0.9826, 0.683, 0.5195], ["Al", 0.1273, 0.6879, 0.3559], ["O", 0.014, 0.3213, 0.4467], ["Al", 0.7009, 0.7948, 0.7666], ["Al", 0.1455, 0.7559, 0.7702], ["Al", 0.0283, 0.6416, 0.6662], ["Al", 0.6323, 0.5333, 0.7965], ["O", 0.117, 0.9827, 0.5357], ["Al", 0.1155, 0.1236, 0.4957], ["Al", 0.7304, 0.3061, 0.4307], ["O", 0.0607, 0.1119, 0.4255], ["O", 0.1851, 0.6241, 0.7626], ["O", 0.2966, 0.1371, 0.4704], ["Al", 0.3934, 0.2105, 0.7013], ["Al", 0.8696, 0.4768, 0.7688], ["O", 0.6348, 0.887, 0.5225], ["Al", 0.8918, 0.5223, 0.554], ["O", 0.7016, 0.8672, 0.6285], ["Al", 0.6638, 0.718, 0.5884], ["O", 0.8641, 0.5079, 0.6983], ["Al", 0.8536, 0.991, 0.2799], ["O", 0.291, 0.8504, 0.3564], ["O", 0.4863, 0.4832, 0.8368], ["O", 0.444, 0.6468, 0.6739], ["O", 0.826, 0.0154, 0.8316], ["O", 0.6915, 0.8159, 0.2863], ["Al", 0.5849, 0.3332, 0.3283], ["Al", 0.1709, 0.2907, 0.6956], ["O", 0.1669, 0.4443, 0.7065], ["Al", 0.302, 0.8028, 0.6069], ["Al", 0.3866, 0.4484, 0.5178], ["Al", 0.7195, 0.4809, 0.6468], ["Al", 0.5696, 0.2729, 0.5448], ["O", 0.4394, 0.3081, 0.3678], ["Al", 0.6452, 0.9584, 0.8426], ["O", 0.9376, 0.3796, 0.7917], ["O", 0.4119, 0.2066, 0.8172], ["O", 0.6502, 0.2494, 0.3688], ["O", 0.3134, 0.3778, 0.6431], ["O", 0.596, 0.2966, 0.4728], ["O", 0.1892, 0.6279, 0.4093], ["O", 0.4729, 0.8344, 0.4437], ["O", 0.4352, 0.4282, 0.4511], ["Al", 0.3267, 0.3325, 0.8088], ["Al", 0.2839, 0.6303, 0.7022], ["O", 0.2851, 0.9115, 0.7974], ["O", 0.0575, 0.9258, 0.8241], ["O", 0.821, 0.7917, 0.5514], ["O", 0.6122, 0.9936, 0.3561], ["O", 0.7186, 0.4022, 0.5807], ["O", 0.0136, 0.1456, 0.663], ["H", 0.0623, 0.0364, 0.2402], ["H", 0.6159, 0.2343, 0.2389], ["H", 0.3535, 0.8647, 0.3257], ["H", 0.3936, 0.821, 0.2367], ["H", 0.5132, 0.8488, 0.9147], ["H", 0.9048, 0.7531, 0.9328], ["H", 0.2963, 0.5882, 0.9157], ["H", 0.9892, 0.6776, 0.9183]]}, "definitions": "The barrier for holes is the channel's valence edge less the insulator's, and that for electrons is the insulator's conduction edge less the channel's. By our own rule, the glass's valence edge passes over one filled level for every 20 anions, which in oxides usually puts it 0.2 to 0.7 eV under the highest, and with nitrogen can put it further. Its conduction edge passes over up to as many empty levels that are spread over fewer than ten atoms.", "run_times": ["r²SCAN and HSE06 on the channel in our DFT code, 2 runs (3 to 12 atoms): 22 to 28 s each on 16 vCPUs (AMD EPYC, Intel Xeon).", "melt, quench and vibrations of the glass with PET-MAD, 6 runs (125 atoms): 1,057 to 2,979 s each on 4 vCPUs (AMD EPYC, Intel Xeon).", "r²SCAN relaxation of the glass in our DFT code, 6 runs (125 atoms): 115 to 722 s each on 16 vCPUs (AMD EPYC, Intel Xeon).", "levels of the glass in our DFT code, once with HSE06 and twice with dielectric-dependent PBE0, 6 runs (125 atoms): 191 to 329 s each on 16 vCPUs (AMD EPYC).", "melt and quench of the film with PET-MAD, 16 runs (142 atoms): 2,288 to 2,883 s each on 4 vCPUs (AMD EPYC).", "relaxation of the sheet on the film with PET-MAD and D3, 16 runs (178 atoms): 428 to 734 s each on 4 vCPUs (AMD EPYC).", "r²SCAN+rVV10 relaxation of the stack in our DFT code, 16 runs (178 atoms): 55 to 167 s each on 16 vCPUs (AMD EPYC, Intel Xeon)."]}